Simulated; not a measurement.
{"formula": "Sr3In2Ga3", "space_group": "Cmcm", "property": "optical response and colour of a metal", "method": {"name": "r²SCAN", "program": "dft", "known_error": "In our tests on 21 metals, its reflectance near 633 nm missed the measured one by 4 percentage points in the median, but by 19 to 28 in copper, TiN and AuAl₂, and in an earlier test by 38 in VN."}, "notes": ["The spectrum is that of independent particles, without local fields or spin–orbit coupling. The free electrons' damping isn't calculated, but taken as 0.1 eV. The transitions between bands are smeared by 0.1 eV, and their lifetimes, which would smooth peaks and dips, are left out.", "A reflectance is a flat surface's at normal incidence, and the colour is that of its mirror reflection in daylight. They and ε are means over polarisations. The film is free-standing and has that mean ε, and the sunlight is AM1.5G. The sphere is far smaller than the wavelength, and a value for a range is a mean over photon energy.", "The lowest plasmon is taken as the first energy at which ε₁ rises through zero with an ε₂ under 2, or under 5 if that zero is sharp. The strongest peak of energy loss can lie far higher. Over 8 eV ε₁ often grazes zero, so the plasmon can be many eV wide, and another zero could have counted. Its energy hasn't been tested against measurement."], "structure": {"cell": {"a": 4.772, "b": 11.601, "c": 15.97}, "sites": [["Sr", "4c", 0, 0.1274, 0.25], ["Sr", "8f", 0, 0.4116, 0.1101], ["In", "8f", 0, 0.2924, 0.5951], ["Ga", "4c", 0, 0.8332, 0.25], ["Ga", "8f", 0, 0.1074, 0.0318]], "relaxed_in": "r²SCAN", "starting_structure": "a calculated one from the Alexandria database"}, "values": {"unscreened_plasma_energy_of_free_electrons_eV": 2.53, "least_unscreened_plasma_energy_over_polarisations_eV": 1.84, "polarisation_of_plasmon_and_onset": "along a", "lowest_plasmon_eV": 11.71, "interband_onset_eV": null, "reflectance_percent": {"450 nm": 59, "550 nm": 58, "633 nm": 56, "650 nm": 55}, "permittivity_at_633_nm": {"ε1": 3.5, "ε2": 26}, "interband_ε2": {"0.5 eV": 28, "0.75 eV": 21, "1 eV": 20, "1.25 eV": 23, "1.5 eV": 28, "2 eV": 26, "3 eV": 14, "5 eV": 4.1}, "colour_CIELAB": {"L*": 81, "a*": -2, "b*": -2, "C*": 3}, "sunlight_absorbed_by_an_opaque_piece_percent": 44, "daylight_through_a_10_nm_film_percent": 17, "width_of_hyperbolic_range_eV": 0.0, "absorption_of_a_small_sphere_in_water_um2_per_um3": {"400 to 700 nm": 13, "700 to 1350 nm": 4.2}, "mean_interband_ε2_from_800_to_2500_nm": 23}, "ground_state": {"method": "r²SCAN", "program": "dft", "energy_above_hull_meV_per_atom": 44, "magnetic_order": "none"}, "notes_on_the_results": {"notes": ["The free electrons' plasma energy is 2.53 eV (3.3 along a, 1.8 along b and 2.3 along c). The plasmon is given for light polarised along a, where the crystal conducts best. That polarisation's ε₁ first rises through zero at 0.82 eV, but with an ε₂ of 19 that is too damped to count as a plasmon. The lowest zero that is sharp, or has little loss, is the plasmon at 11.71 eV.", "Up to 8 eV, the mean ε₂ of the transitions between bands has a local peak of 28 at 1.6 eV. For light polarised along a, the ε₂ of the transitions between bands is already over 1 at 0.3 eV, the lowest energy that is looked at, so no onset is given. A clear window, in which it stays under 1 just above the plasmon, is looked for only where the plasmon lies under 5 eV.", "At 633 nm, by axis, ε is 9.0 + 21i along a, −0.12 + 32i along b and 1.7 + 26i along c. Depending on the polarisation, it reflects 50% along a, 61% along b and 57% along c, a contrast of 11 points.", "The absorption of a small sphere of it in water has no strong, clear peak between 0.5 and 5 eV, but rises to 132 μm² per μm³ by 5 eV. The sphere's plasmon needs ε₁ near −3.5 and a small ε₂.", "From 0.3 eV, the lowest energy that is looked at, to 0.81 eV, ε₁ is negative for one polarisation and positive for another, and that is the widest of several such stretches. But to count as hyperbolic it has to be larger in size than ε₂ in both, and no such range is 0.05 eV wide. Within that stretch it comes nearest at 0.55 eV, where ε is −16 + 34i along a, 13 + 28i along b and 11 + 31i along c."]}, "run_times": {"this_property": ["r²SCAN single point with independent-particle optics (16 atoms, 180 k-points, 247 bands, k·p interpolation between the k-points): 1.7 min on 16 vCPUs (AMD EPYC)."]}}